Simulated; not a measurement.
{"formula": "C8H9F8N4NiSb", "space_group": "P4/nmm", "property": "band gap", "method": {"name": "HSE06, without phonons or spin–orbit coupling, but for the values that name the coupling", "program": "dft", "known_error": "In our tests on 44 magnetic insulators of 3d metals, HSE06 missed the measured gap, mostly an edge of absorption, by 0.7 eV on average, and was usually too wide."}, "notes": ["Whether the gap is direct is judged in the zone of the magnetic cell, which is twice as large as the crystal's primitive cell and folds its bands.", "Excitations within a partly filled d shell can absorb light far below this gap.", "That is with the moments along c, and is only an estimate, since a magnet's band edges may be other states in the two methods.", "The remaining notes are on the crystal's structure and ground state.", "r²SCAN+rVV10 can choose the wrong magnetic order, or give one to a crystal that really has none."], "values": {"band_gap_eV": 3.66, "gap_type": "direct", "least_direct_gap_eV": 3.66, "band_gap_with_spin_orbit_eV": 3.66}, "structure": {"origin_choice": 2, "cell": {"a": 9.774, "c": 6.394}, "sites": [["Ni", "2a", 0.75, 0.25, 0], ["Sb", "2c", 0.25, 0.25, 0.4042], ["C", "16k", 0.0254, 0.5747, 0.1702], ["N", "8g", 0.1003, 0.8997, 0], ["H", "2b", 0.75, 0.25, 0.5], ["H", "16k", 0.0463, 0.6338, 0.3092], ["F", "2c", 0.25, 0.25, 0.1102], ["F", "2c", 0.25, 0.25, 0.699], ["F", "4f", 0.75, 0.25, 0.3227], ["F", "8i", 0.25, 0.0554, 0.4073]], "relaxed_in": "r²SCAN+rVV10", "starting_structure": "a measured one from the Crystallography Open Database"}, "ground_state": {"method": "r²SCAN+rVV10", "program": "dft", "energy_above_hull_meV_per_atom": 199, "band_gap_eV": 2.16, "band_gap_with_spin_orbit_eV": 2.16, "magnetic_order": "antiferromagnetic"}, "notes_on_the_results": {"notes": ["Spin–orbit coupling doesn't change the gap in r²SCAN+rVV10 on this structure, and so is taken not to change HSE06's."]}, "run_times": {"this_property": ["HSE06 single point with band energies (124 atoms, 4 k-points, bands at 1 k-point, spin-polarised): 48 s on 32 vCPUs (AMD EPYC)."]}}